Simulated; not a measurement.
{"formula": "Ba2H2O", "space_group": "Ibam", "property": "relaxed structure and formation energy", "method": {"name": "r²SCAN+rVV10", "program": "dft"}, "notes": ["A learned potential took the relaxation's first steps, and DFT finished it. No distortion of lower symmetry was looked for, except any that an order of spins or orbitals brings, so the crystal may be unstable against one.", "The hull is built from a list of measured and predicted phases of these elements, in the same method. Most of those were relaxed by a learned potential and then loosely by DFT, which in a few left the potential's cell as it was.", "The formation energy leaves out zero-point energy, which matters with so much hydrogen.", "The formation energy is relative to bcc Ba, O₂ molecules and H₂ molecules.", "Our list of phases has no other structure of this formula, so none was compared.", "The gap in r²SCAN+rVV10 is typically 20 to 30% too narrow, by our tests."], "values": {"formation_energy_eV_per_atom": -1.448, "energy_above_hull_meV_per_atom": 81, "cohesive_energy_eV_per_atom": 3.84, "band_gap_eV": 2.72, "gap_is_direct": false, "least_direct_gap_eV": 2.8, "density_g_per_cm3": 4.11, "volume_Å3_per_atom": 23.65, "magnetic_order": "none", "dimensions_of_bonding": 3, "is_polar": false, "nearest_neighbours_Å": {"Ba–O": 2.51, "Ba–H": 2.78}, "neighbours": {"Ba": "2 O at 2.51 Å (82° apart) and 4 H (2 at 2.78 and 2 at 2.79 Å) [distorted BaO₂H₄ trigonal prism]", "O": "4 Ba at 2.51 Å", "H": "4 Ba (2 at 2.78 and 2 at 2.79 Å)"}, "shortest_distances_of_other_pairs_Å": {"Ba–Ba": 3.79}, "lowest_mixture_of_other_formulas": [{"formula": "BaH2", "space_group": "Pnma", "share_of_atoms": 0.6, "formation_energy_eV_per_atom": -0.661, "structure_is_from": "the Materials Project"}, {"formula": "BaO", "space_group": "Fm-3m", "share_of_atoms": 0.4, "formation_energy_eV_per_atom": -2.831, "structure_is_from": "the Materials Project"}], "energy_above_that_mixture_meV_per_atom": 81}, "structure": {"cell": {"a": 6.868, "b": 10.405, "c": 6.62}, "sites": [["Ba", "8j", 0.1859, 0.1343, 0], ["O", "4a", 0, 0, 0.25], ["H", "8g", 0, 0.3119, 0.25]], "relaxed_in": "r²SCAN+rVV10", "before_relaxation": {"source": "a calculated one from the Alexandria database", "space_group": "Ibam", "cell": {"a": 6.906, "b": 10.949, "c": 6.682}, "sites": [["Ba", "8j", 0.1823, 0.1337, 0], ["O", "4a", 0, 0, 0.25], ["H", "8g", 0, 0.3035, 0.25]]}}, "notes_on_the_results": {"notes": ["Through its 2 O and 4 H, Ba shares edges with 7 Ba, and corners with 4 Ba (Ba–O/H–Ba 119 to 157°).", "No moments survive from a start with parallel spins.", "The band gap is indirect, from Γ to the zone-boundary point k = (0, 1, 0). The least direct gap lies at the zone-boundary point k = (0, 1, 0). Here k is in the reciprocal axes of the conventional cell."], "on_the_method": {"known_error": "On compounds with a large volume per atom in our tests, it missed measured formation enthalpies by 0.06 eV per atom and volumes by 1.7% on average. Its competing phases and elements may have used any of our builds. Put on one zero, their energies agreed within 0.13 meV per atom in nine of ten, but about one magnetic run in fifty ended in another state."}}, "run_times": {"relaxation_and_ground_state": ["The learned potential PET-MAD, first guess at the structure, which DFT may not use (10 atoms): 10 s on 4 vCPUs (Intel Xeon).", "r²SCAN+rVV10 single point, 2 runs (10 atoms): 13 s (48 k-points, spin-polarised) and 14 s (180 k-points) on 4 vCPUs (Intel Xeon).", "r²SCAN+rVV10 relaxation (10 atoms, 48 k-points, 6 steps): 17 s on 4 vCPUs (Intel Xeon).", "r²SCAN+rVV10 single point with band energies (10 atoms, 48 k-points, bands at 65 k-points): 7 s on 16 vCPUs (Intel Xeon).", "r²SCAN+rVV10 single point with band energies (10 atoms, 48 k-points, bands at 14 k-points): 11 s on 4 vCPUs (Intel Xeon).", "Together these used 6.2 vCPU-minutes."]}}